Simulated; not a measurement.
{"formula": "Rb3ZnO3", "space_group": "C2/m", "property": "band gap", "method": {"name": "HSE06, without phonons or spin–orbit coupling", "program": "dft", "known_error": "We have no test on such magnets, and in our tests on 44 magnetic insulators of 3d metals HSE06 missed the measured gap by 0.7 eV on average."}, "notes": ["Coordinates of k are in the reciprocal axes of the conventional cell.", "The remaining notes are on the crystal's structure and ground state.", "r²SCAN can give a metal moments that are too large, or that the real one lacks, and can choose the wrong order."], "caution": "The crystal's structure or ground state is in some doubt; see the notes after the results.", "values": {"band_gap_eV": 0.96, "gap_type": "direct", "valence_top_at": "zone-boundary point k = (0, 1, 0)", "conduction_bottom_at": "zone-boundary point k = (0, 1, 0)", "least_direct_gap_eV": 0.96, "sizes_of_the_largest_moments_within_atomic_spheres_μB": {"O": 0.41}}, "structure": {"cell": {"a": 7.677, "b": 11.036, "c": 6.766, "beta": 101.53}, "sites": [["Rb", "4g", 0, 0.1783, 0], ["Rb", "4h", 0, 0.2558, 0.5], ["Rb", "4i", 0.3738, 0, 0.1575], ["Zn", "4i", 0.1654, 0, 0.636], ["O", "4i", 0.0913, 0, 0.3399], ["O", "8j", 0.2024, 0.3682, 0.2264]], "relaxed_in": "r²SCAN", "starting_structure": "a calculated one from the Alexandria database"}, "ground_state": {"method": "r²SCAN", "program": "dft", "energy_above_hull_meV_per_atom": 64, "band_gap_eV": 0.0, "magnetic_order": "ferromagnetic", "kind_of_order_is_decided_in_this_method": false}, "notes_on_the_results": {"notes": ["Both edges belong to the minority spin.", "The structure was relaxed as a metal's, since r²SCAN leaves it no gap.", "The remaining notes are on the crystal's structure and ground state.", "The magnetic order is undecided, since the lowest states are too close to rank with confidence.", "The crystal's carriers and moments are those of holes in its anions' p bands. A functional without exact exchange spreads such holes too far, and so can a hybrid on the same symmetric structure. A real crystal would probably trap them, on single anions or in bonds between two, and not be a magnetic metal."]}, "run_times": {"this_property": ["HSE06 single point with band energies, 2 runs (14 atoms, 63 k-points, spin-polarised): 84 s (bands at 8 k-points) and 94 s (bands at 5 k-points) on 16 vCPUs (Intel Xeon)."]}}